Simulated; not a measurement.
{"formula": "Rb2Pu(BO3)2", "space_group": "R-3m", "property": "refractive index and optical absorption", "method": {"name": "r²SCAN by independent particles, moved to HSE06's gap, without excitons, local fields, phonons or spin–orbit coupling", "program": "dft", "known_error": "We have no test on magnets, and in our tests on 54 other crystals with direct gaps over 1.2 eV, it missed the refractive index measured below the gap by 3% on average."}, "notes": ["Spin–orbit coupling, which is left out, splits a partly filled f shell, and may change the gap and this spectrum markedly.", "The onsets share the error of HSE06's gap. We have no test on such magnets, and in our tests on four magnetic dioxides of actinides HSE06 missed the measured gap by 0.3 eV on average.", "Coordinates of k are in the reciprocal axes of the conventional cell.", "The remaining notes are on the crystal's structure and ground state.", "A partly filled 5f shell has several states in r²SCAN, and a calculation can end in one that is up to 0.1 eV per atom above the lowest, with another gap and another ranking of the magnetic orders.", "r²SCAN puts the filled 5f levels of plutonium too high and the empty ones too low, so the real gap may be much wider than r²SCAN's, as it was by 1.5 to 2 eV in our tests of three dioxides.", "With spin–orbit coupling a gap in r²SCAN is usually too narrow, so it needn't be nearer the real one than the gap without.", "r²SCAN can choose the wrong magnetic order, or give one to a crystal that really has none."], "caution": "Some of these results are doubtful; see the notes after them.", "values": {"refractive_index_at_long_wavelengths": 1.75, "electronic_permittivity": 3.05, "refractive_index_at_589_nm": 1.78, "refractive_index_at_589_nm_by_polarisation": {"across c": 1.82, "along c": 1.68}, "birefringence_at_long_wavelengths": 0.127, "birefringence_at_589_nm": 0.149, "abbe_number": 28, "onset_of_direct_absorption_at_1_per_μm_eV": 3.32, "onset_above_band_gap_eV": 0.52, "onset_of_direct_absorption_at_10_per_μm_eV": 5.0, "direct_absorption_at_589_nm_per_μm": 0, "efficiency_of_an_ideal_solar_cell_0.5_μm_thick_by_direct_absorption_percent": 1.9}, "structure": {"cell": {"a": 5.526, "c": 18.677}, "sites": [["Rb", "6c", 0, 0, 0.2095], ["Pu", "3a", 0, 0, 0], ["B", "6c", 0, 0, 0.4029], ["O", "18h", 0.1442, 0.8558, 0.5964]], "relaxed_in": "r²SCAN", "starting_structure": "a calculated one from the Alexandria database"}, "ground_state": {"method": "r²SCAN", "program": "dft", "energy_above_hull_meV_per_atom": 28, "magnetic_order": "ferromagnetic", "kind_of_order_is_decided_in_this_method": false}, "notes_on_the_results": {"notes": ["Every transition is moved up by 1.75 eV, which makes the least direct gap 2.82 eV, as in HSE06. That is also its band gap, to within 0.02 eV.", "The transition across r²SCAN's least direct gap, at the zone-boundary point k = (0, 0, 1.5), is forbidden or nearly so: its Kane energy 2|p|²/m is under 0.01 eV. No transition at that point up to 3.0 eV higher has a mean Kane energy of 1 eV.", "Direct absorption that is under 1 per μm, but can still matter in a thick piece, begins at the least direct gap of 2.82 eV.", "Some polarisation reaches 1 per μm at 3.30 eV, and at 4.44 eV all of them do, a spread of 1.13 eV. By axis, it is first reached at 3.31 eV across c and 4.25 eV along c. In between, the strongest absorption falls back to 0.99 per μm, at 4.10 eV.", "Up to 10 eV, the mean ε₂, smoothed by 0.1 eV, has peaks of 0.42 at 3.9 eV, 0.57 at 5.0 eV, 1.6 at 6.1 eV and 1.5 at 7.6 eV.", "Sunlight (AM1.5G) offers 3.1 mA/cm² above the band gap of 2.80 eV, of which a film 500 nm thick on a mirror, with no reflection at its front, absorbs 0.9. With only the radiative loss of a perfect absorber with that gap, a film's efficiency would be 1.9%. That is as uncertain as the absorption near the edge.", "The shift exceeds the gap that it corrects, so the strength of the absorption near the edge is uncertain. Where that absorption is strong, the index is uncertain too, even at long wavelengths. In a magnet one shift for all transitions is crude, and those within an ion's own shell, which colour many such crystals, are missing. Its magnetic order, with its orbitals, has less symmetry than the given structure, and so adds to any difference between polarisations. Domains, or warmth, would average that part out. Local fields, which are strong in a molecule or a molecular ion, would lower the index most along its bonds, and can halve the birefringence. With Pu, spin–orbit coupling could lower the edge by anything from almost nothing to about 1.2 eV, and no value from this spectrum is corrected for that. If p, d or f levels of Pu form a band edge, spin–orbit coupling mixes them, which can brighten a weak or forbidden transition, though not one that parity forbids, and can shrink the spread between polarisations. r²SCAN misplaces the f levels of Pu, so the transitions from or to them are unreliable.", "The order of its spins splits polarisations that the given structure makes alike, so the spread of the onsets is unsure, and the birefringence may owe something to that order.", "The remaining notes are on the crystal's structure and ground state.", "The ground state's moments on plutonium are the spins alone, without the orbital moments that spin–orbit coupling brings. The real moments on plutonium, and their order, may be quite different, or they may vanish.", "The magnetic order is undecided, since an order that lay near or below parallel spins in rougher runs has no final run on this structure.", "A distortion to a lower symmetry strains the crystal by up to 0.4% and shifts atoms by up to 0.02 Å, which is averaged out in the structure that is given."]}, "run_times": {"this_property": ["HSE06 single point with band energies, 2 runs (11 atoms, 48 k-points, bands at 5 k-points, spin-polarised): 3.7 to 4.6 min each on 16 vCPUs (Intel Xeon).", "PBEsol+U single point, 2 runs (11 atoms, 16 k-points, spin-polarised): 9 to 13 s each on 4 vCPUs (Intel Xeon).", "PBEsol+U search for the lowest filling of the orbitals (11 atoms, 16 k-points, spin-polarised, light settings): 55 s on 4 vCPUs (Intel Xeon).", "r²SCAN single point with independent-particle optics, 2 runs (11 atoms, 245 k-points, spin-polarised): 37 s (1 k-point for the optics, 27 empty bands) and 2.4 min (47 empty bands, k·p interpolation between the k-points) on 16 vCPUs (Intel Xeon).", "Together these used 3.1 vCPU-hours."]}}